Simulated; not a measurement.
{"formula": "Al2Se2S", "space_group": "Imm2", "property": "spin–orbit splittings at the band edges", "method": {"name": "r²SCAN with spin–orbit coupling", "program": "dft", "known_error": "In our tests on 11 semiconductors with no atom heavier than tellurium, r²SCAN's split-off energies were typically 5% under the measured ones (in Carrier and Wei, arXiv:cond-mat/0403409), while its gaps are usually too narrow, and its spin splittings have had only one test against measurement (Sakano et al., arXiv:1205.3005)."}, "notes": ["The bands, and so the gap, were made self-consistent with spin–orbit coupling, with no atom moved.", "Coordinates of k are in the reciprocal axes of the conventional cell.", "The remaining notes are on the crystal's structure and ground state.", "The gap in r²SCAN+rVV10 is typically 20 to 30% too narrow, by our tests."], "values": {"r²SCAN_gap_without_the_coupling_eV": 2.67, "r²SCAN_gap_with_the_coupling_eV": 2.67, "valence_top_at": "zone-boundary point k = (0, 1, 0)", "conduction_bottom_at": "zone-boundary point k = (0, 1, 0)", "valence_spin_splitting_meV": 0, "valence_spin_splitting_coefficient_α_eV_Å": "under 0.05", "conduction_spin_splitting_meV": 0, "conduction_spin_splitting_coefficient_α_eV_Å": "under 0.05"}, "structure": {"cell": {"a": 3.814, "b": 11.353, "c": 5.498}, "sites": [["Al", "4d", 0, 0.1558, 0], ["Se", "4d", 0, 0.3386, 0.2267], ["S", "2a", 0, 0, 0.2333]], "relaxed_in": "r²SCAN+rVV10", "starting_structure": "a calculated one, made by putting other elements into a structure from the Materials Project or the Crystallography Open Database and relaxing it with the learned potential PET-OMat"}, "ground_state": {"method": "r²SCAN+rVV10", "program": "dft", "energy_above_hull_meV_per_atom": 19, "magnetic_order": "none"}, "notes_on_the_results": {"notes": ["Without the coupling, neither edge is a threefold level that lies clear of the other bands, so no split-off energy is given.", "Spins at the valence edge: the band's two branches lie within 1 meV of each other. Near the zone-boundary point k = (0, 1, 0) they have no splitting that is linear in k, or one with a coefficient under 0.05 eV Å. The fit gives about 0.015, which is too small to be resolved here.", "Spins at the conduction edge: the band's two branches lie within 1 meV of each other. Near the zone-boundary point k = (0, 1, 0) they have no splitting that is linear in k, or one with a coefficient under 0.05 eV Å. The fit gives about 0.011, which is too small to be resolved here."]}, "run_times": {"this_property": ["r²SCAN single point, 2 runs (5 atoms): 7 s (72 k-points) and 10 s (320 k-points) on 4 vCPUs (AMD EPYC).", "r²SCAN single point with band energies, 2 runs (5 atoms, 72 k-points): 6 s (bands at 4 k-points) and 11 s (bands at 96 k-points) on 4 vCPUs (AMD EPYC).", "r²SCAN+SOC single point with band energies (5 atoms, 72 k-points, with a search for the band edges over many further k-points): 12 s on 16 vCPUs (AMD EPYC).", "Together these used 5.5 vCPU-minutes."]}}